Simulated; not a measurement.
{"film": "amorphous Ta₂O₅", "gas": "N₂", "method": "Plane-wave PAW DFT in VASP 6.6.1, at Γ, in fixed periodic cells with one neutral molecule or atom of the gas. The learned potential PET-MAD-S 1.6, with D3, proposed the sites and paths, and chose the optimiser's steps. Any structure here was then relaxed on r²SCAN+rVV10's own forces, with a cutoff of 400 eV and VASP's standard PAW datasets for most non-metals. Those settings also gave the vibrations, and leave multiple bonds such as N₂'s about 1% too long. Energies are single points at those structures, with more accurate datasets and a cutoff of 600 eV, in r²SCAN+rVV10, rev-vdW-DF2, PBE0-D3(BJ) and r²SCAN. The last lacks long-range dispersion, and any of them may prefer another site or path than the first's. Spin is assumed to be absent. Energies have no zero-point or thermal term, unless they say so.", "cells": "The film is modelled by 6 periodic cells, with no surface, which were chosen from 8 for a low energy and a wide gap. First the learned potential PET-MAD-S 1.6 quenched them from the melt at a median of about 70 K/ps, with springs to keep hot anions from pairing. r²SCAN, in an earlier build of our DFT code, then aged each by keeping whichever of over 100 local disturbances lowered it, and r²SCAN+rVV10 relaxed it to zero stress. This case tried 5 of them, with their atoms relaxed again in VASP.", "check_against_measurements": "This case has no verdict of its own. r²SCAN+rVV10's medians, with zero-point energy, were compared with measurements by marks that were set beforehand. For He, Ne, H₂, O₂, Ar and N₂ in plain, melt-quenched amorphous SiO₂ they're 0.07 eV from silica glass's heats of solution on average, and five bind too strongly. That passes the mark of 0.1 eV, but is 64% of their mean size, so it shows little more than that they're small. SiO₂ of ordinary density that was built by bond switching does the same.", "known_errors": "These are in r²SCAN+rVV10, with percentages of the values' mean size. A case's cells scatter by 0.12 eV (33%) on average, as a standard deviation, so a median of five is itself rough. In cells of 22 films, nearly all of light elements, eight k-points, relaxing at the final settings, or single points in a second code (our DFT code) each moved the value by at most 0.006 eV (under 2%) on average, as did eight copies of the cell with one molecule, in the learned potential. A harder search from another seed found a site more than 0.05 eV lower in 1 of 30 cells, by 0.38 eV (57% of that one).", "film_alone": {"atoms_in_a_cell": {"O": 75, "Ta": 30}, "density_g_per_cm3": 7.72, "median_gap_at_Γ_eV": {"r²SCAN+rVV10": 3.7, "rev-vdW-DF2": 3.28, "PBE0-D3(BJ)": 5.52, "r²SCAN": 3.71}}, "definitions": "A cell's energy of solution is that of moving one molecule or atom from the vacuum to the lowest site found in that cell, and is negative where it binds. The gas has to stay whole, with no new covalent bond, though it may bind to a metal's ion, and H₂O, NH₃, HF and H₂ to any cation. The potential relaxed it from dozens of starts in each cell, and r²SCAN+rVV10 from the lowest few of those. A real film also has rare sites that cells so small lack, which could hold the first of a gas more tightly. The gas's vibrations are harmonic, with the film held. One whose force constant is negative or under 0.05 eV/Å² is listed as soft, and is raised to that wherever it's used. The film's strain energy is that of its atoms as they stand, with the gas taken away, minus the relaxed film's. Two of the film's atoms count as bonded up to 0.33 Å beyond their covalent radii's sum, but not a metal to a metal, Si or Ge, nor two cations that only share an edge. A bond is listed as broken or made only if their distance also changes by more than 0.5 Å.", "cells_with_a_value": 5, "free_gas_in_r²SCAN+rVV10": {"bonds_Å": [1.111], "wavenumbers_per_cm": [2500]}, "median_energy_of_solution_eV": {"r²SCAN+rVV10": 0.1, "rev-vdW-DF2": 0.24, "PBE0-D3(BJ)": 0.22, "r²SCAN": 0.47}, "methods_with_dispersion_agree": {"on_the_sign": true, "spread_eV": 0.14, "as_a_percent_of_r²SCAN+rVV10's": 140}, "r²SCAN+rVV10's_median_with_the_gas's_zero-point_energy_eV": 0.17, "by_cell": {"cell 1": {"energy_above_the_free_gas_eV": {"r²SCAN+rVV10": 0.1, "rev-vdW-DF2": 0.24, "PBE0-D3(BJ)": 0.22, "r²SCAN": 0.47}, "r²SCAN+rVV10": {"zero-point_energy_above_the_free_gas's_eV": 0.07, "gas's_wavenumbers_per_cm": [140, 180, 240, 270, 290, 2490], "gas's_bonds_Å": [1.111], "nearest_contacts_Å": "N···Ta 2.50, N···O 2.51, N···O 2.61, N···O 2.63, N···O 2.65, N···O 2.78", "gas's_Bader_charge": -0.03, "from_its_centre_to_the_untouched_film's_nearest_atom_Å": 2.55, "film's_largest_move_Å": "O 0.17", "film's_strain_energy_eV": 0.2, "film's_bonds_changed": "none", "gas's_atoms_from_its_centre_Å": "N -0.55 -0.01 -0.06; N 0.55 0.01 0.06", "film's_atoms_within_4_Å_of_that_centre": "O -0.93 -2.07 -1.44; O 0.63 1.25 2.38; O 1.36 2.49 -0.14; O -1.22 2.55 0.85; Ta -2.58 -0.95 -1.16; O -2.02 0.48 -2.22; O -2.25 0.50 2.09; O -2.42 -2.04 0.48; O 1.92 -1.39 2.16; O -0.04 -2.80 1.58; O 3.15 -0.87 -0.54; O -0.34 2.53 -2.17; O 1.76 -1.76 -2.45; Ta -0.37 3.52 -0.48; Ta -1.11 -3.40 0.18; Ta -1.07 2.06 2.76; O 3.09 0.99 1.75; Ta 3.60 -0.95 1.18; Ta 2.00 0.38 3.34; O -3.92 0.04 -0.08; O 2.61 0.94 -2.78"}}, "cell 2": {"energy_above_the_free_gas_eV": {"r²SCAN+rVV10": 0.66, "rev-vdW-DF2": 0.83, "PBE0-D3(BJ)": 0.68, "r²SCAN": 1.03}, "r²SCAN+rVV10": {"zero-point_energy_above_the_free_gas's_eV": 0.07, "gas's_wavenumbers_per_cm": [130, 200, 220, 240, 260, 2500], "gas's_bonds_Å": [1.11], "nearest_contacts_Å": "N···O 2.47, N···O 2.50, N···O 2.50, N···O 2.62, N···O 2.63, N···O 2.78", "gas's_Bader_charge": -0.04, "from_its_centre_to_the_untouched_film's_nearest_atom_Å": 2.29, "film's_largest_move_Å": "O 0.27", "film's_strain_energy_eV": 0.26, "film's_bonds_changed": "none", "gas's_atoms_from_its_centre_Å": "N 0.26 0.31 0.38; N -0.26 -0.31 -0.38", "film's_atoms_within_4_Å_of_that_centre": "O -2.07 1.35 -0.64; O 0.09 -2.32 1.06; O 1.18 -0.92 -2.33; O -2.28 -0.78 1.48; O 0.19 2.79 -0.50; O 2.68 1.30 0.54; O 3.06 -0.93 -0.51; O 1.06 0.63 3.05; O -1.52 1.90 2.23; Ta -1.90 -2.59 0.99; O -2.92 -1.82 -0.72; Ta 1.94 3.03 0.14; O -1.48 -1.18 -3.07; Ta 0.24 -0.26 -3.77; O 1.20 2.96 2.05; O -1.21 -3.55 -0.67; Ta -1.65 3.29 -0.99; Ta 1.26 -2.70 2.39; O 2.77 -1.44 2.40; Ta -0.10 2.13 3.32; Ta 2.77 -2.00 -2.02; O -0.66 1.36 -3.68"}}, "cell 3": {"energy_above_the_free_gas_eV": {"r²SCAN+rVV10": 0.23, "rev-vdW-DF2": 0.38, "PBE0-D3(BJ)": 0.34, "r²SCAN": 0.58}, "r²SCAN+rVV10": {"zero-point_energy_above_the_free_gas's_eV": 0.05, "gas's_wavenumbers_per_cm": [110, 130, 170, 210, 260, 2480], "gas's_bonds_Å": [1.112], "nearest_contacts_Å": "N···O 2.53, N···O 2.70, N···O 2.75, N···O 2.78, N···O 2.85, N···O 2.85", "gas's_Bader_charge": -0.05, "from_its_centre_to_the_untouched_film's_nearest_atom_Å": 2.46, "film's_largest_move_Å": "O 0.31", "film's_strain_energy_eV": 0.17, "film's_bonds_changed": "none", "gas's_atoms_from_its_centre_Å": "N -0.34 -0.19 0.40; N 0.34 0.19 -0.40", "film's_atoms_within_4_Å_of_that_centre": "O 0.48 0.92 2.52; O -0.70 -1.88 -1.93; O -1.37 1.81 -1.74; O -1.68 2.27 0.92; O -0.70 -2.92 0.53; O 2.30 -1.81 -0.91; O -3.09 -1.11 -0.28; Ta -0.13 1.31 -3.08; O 0.68 -2.21 2.52; O 1.38 2.15 -2.30; O 2.80 -0.37 1.98; Ta -2.10 -2.61 -0.83; Ta -0.63 2.41 2.44; O 3.42 0.53 -0.65; Ta 1.06 -2.47 -2.31; O 0.91 -0.33 -3.45; Ta 1.36 -0.71 3.33; Ta -2.77 2.64 -0.75; Ta 3.70 -1.22 0.29"}}, "cell 4": {"energy_above_the_free_gas_eV": {"r²SCAN+rVV10": -0.09, "rev-vdW-DF2": 0.07, "PBE0-D3(BJ)": 0.01, "r²SCAN": 0.23}, "r²SCAN+rVV10": {"zero-point_energy_above_the_free_gas's_eV": 0.05, "gas's_wavenumbers_per_cm": [90, 130, 170, 220, 230, 2500], "gas's_bonds_Å": [1.111], "nearest_contacts_Å": "N···O 2.59, N···Ta 2.59, N···O 2.67, N···O 2.74, N···O 2.78, N···O 2.99", "gas's_Bader_charge": -0.02, "from_its_centre_to_the_untouched_film's_nearest_atom_Å": 2.61, "film's_largest_move_Å": "O 0.27", "film's_strain_energy_eV": 0.15, "film's_bonds_changed": "none", "gas's_atoms_from_its_centre_Å": "N 0.23 -0.50 0.04; N -0.23 0.50 -0.04", "film's_atoms_within_4_Å_of_that_centre": "O -1.35 -1.17 2.17; O 1.21 2.34 1.07; O 0.86 -2.11 -1.99; Ta -0.77 2.62 1.36; O -1.12 -0.10 -2.84; O -3.11 -0.39 -0.41; O -0.36 1.40 2.84; O 3.08 -0.35 -0.84; O -2.45 1.85 0.96; Ta 2.56 -2.13 -1.13; O 1.97 -2.92 0.42; O -0.58 3.60 -0.26; Ta -0.54 -0.27 3.63; Ta -2.89 -0.42 -2.25; O 1.24 -0.98 3.34; O -2.20 -3.15 0.79"}}, "cell 5": {"energy_above_the_free_gas_eV": {"r²SCAN+rVV10": -0.37, "rev-vdW-DF2": -0.3, "PBE0-D3(BJ)": -0.35, "r²SCAN": -0.05}, "r²SCAN+rVV10": {"zero-point_energy_above_the_free_gas's_eV": 0.03, "gas's_wavenumbers_per_cm": [60, 80, 110, 120, 140, 2490], "gas's_bonds_Å": [1.113], "nearest_contacts_Å": "N···O 2.96, N···O 2.99, N···O 3.04, N···O 3.07, N···O 3.10, N···O 3.17", "gas's_Bader_charge": -0.01, "from_its_centre_to_the_untouched_film's_nearest_atom_Å": 3.24, "film's_largest_move_Å": "O 0.05", "film's_strain_energy_eV": 0.01, "film's_bonds_changed": "none", "gas's_atoms_from_its_centre_Å": "N 0.09 -0.31 0.45; N -0.09 0.31 -0.45", "film's_atoms_within_4_Å_of_that_centre": "O 0.14 2.17 2.42; O -2.06 -2.28 1.12; O 1.00 3.11 0.16; O -2.05 -1.05 -2.34; O -3.28 0.39 0.09; O 1.77 0.55 -2.75; O 2.81 1.11 1.49; O 2.85 -1.72 0.65; O 1.58 -2.58 -1.84; O -1.51 1.41 -3.08; O -2.25 2.89 -0.60; Ta 1.82 2.70 1.83; O -1.25 -3.54 -0.96; O 0.65 -3.78 0.64; O 3.82 0.37 -0.93; Ta 0.28 1.40 -3.68; Ta 2.23 -3.27 -0.18; Ta -3.70 -1.41 0.33"}}}, "run_times": ["r²SCAN+rVV10 relaxation and vibrations of the free gas, in VASP (2 atoms): 443 s on 16 vCPUs (Intel Xeon).", "single points in r²SCAN+rVV10, then rev-vdW-DF2, then r²SCAN, then PBE0-D3(BJ), in VASP, 16 runs (2 to 107 atoms): 156 to 4,769 s each on 16 vCPUs (AMD EPYC, Intel Xeon).", "r²SCAN+rVV10 relaxation of the film alone, in VASP, 10 runs (105 atoms): 457 to 1,635 s each on 16 vCPUs (AMD EPYC, Intel Xeon).", "the search for sites and paths with the learned potential PET-MAD-S 1.6, 5 runs (107 atoms): 2,872 to 10,746 s each on 16 vCPUs (AMD EPYC, Intel Xeon).", "r²SCAN+rVV10 relaxation of the gas at a site, in VASP, 13 runs (107 atoms): 321 to 1,013 s each on 16 vCPUs (AMD EPYC, Intel Xeon).", "r²SCAN+rVV10 search for the saddle at a top, in VASP, 30 runs (107 atoms): 585 to 6,128 s each on 16 vCPUs (AMD EPYC, Intel Xeon).", "r²SCAN+rVV10 relaxations from both sides of the highest top, in VASP, 5 runs (107 atoms): 1,623 to 5,037 s each on 16 vCPUs (AMD EPYC, Intel Xeon).", "single points in r²SCAN+rVV10, in VASP, 10 runs (105 atoms): 426 to 742 s each on 16 vCPUs (AMD EPYC, Intel Xeon).", "r²SCAN+rVV10 vibrations of the gas in the held film, in VASP, 10 runs (107 atoms): 975 to 2,168 s each on 16 vCPUs (AMD EPYC, Intel Xeon)."]}